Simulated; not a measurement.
{"formula": "C8H20F6N4O6PRh2", "space_group": "P-1", "property": "effective masses", "method": {"name": "r²SCAN+rVV10 without spin–orbit coupling or phonons, as the bare bands' conductivity masses, averaged over each edge's carriers at 300 K", "program": "The DFT code and BoltzTraP2 26.3.1"}, "notes": ["A carrier's mass is the harmonic mean over directions.", "The distance to the next band is the least at one k-point, among the states within 0.1 eV of the edge.", "A density-of-states mass is that of one band with both spins which would hold as many carriers.", "The moments are held in their order, which a real crystal may have lost at 300 K. Another order, even of nearly the same energy, can halve or double a heavy mass.", "Values are capped at 50 mₑ. A heavier mass is only rough, and the interpolation's noise can make it far too light.", "Coordinates of k are in the reciprocal axes of the conventional cell.", "The remaining notes are on the crystal's structure and ground state.", "r²SCAN+rVV10 can choose the wrong magnetic order, or give one to a crystal that really has none."], "caution": "Some of these results are doubtful; see the notes after them.", "structure": {"cell": {"a": 6.549, "b": 7.623, "c": 9.476, "alpha": 91.48, "beta": 92.31, "gamma": 110.44}, "sites": [["N", "2i", 0.1103, 0.6566, 0.7092], ["N", "2i", 0.3119, 0.5843, 0.3856], ["H", "2i", 0.1077, 0.7497, 0.7868], ["H", "2i", 0.1958, 0.045, 0.4169], ["H", "2i", 0.2108, 0.165, 0.2872], ["H", "2i", 0.2463, 0.4722, 0.9502], ["H", "2i", 0.3792, 0.7172, 0.9328], ["H", "2i", 0.3729, 0.153, 0.7176], ["H", "2i", 0.4478, 0.5623, 0.3526], ["H", "2i", 0.4261, 0.9266, 0.2048], ["H", "2i", 0.4394, 0.97, 0.6329], ["H", "2i", 0.5009, 0.5552, 0.8732], ["Rh", "2i", 0.0749, 0.3824, 0.4672], ["C", "2i", 0.231, 0.5563, 0.7413], ["C", "2i", 0.3189, 0.7573, 0.3793], ["C", "2i", 0.3477, 0.5792, 0.883], ["C", "2i", 0.4957, 0.8984, 0.3049], ["P", "1a", 0, 0, 0], ["O", "2i", 0.1715, 0.8111, 0.4334], ["O", "2i", 0.2331, 0.1757, 0.3891], ["O", "2i", 0.2506, 0.4312, 0.6551], ["F", "2i", 0.015, 0.1214, 0.8622], ["F", "2i", 0.1428, 0.1894, 0.0936], ["F", "2i", 0.2218, 0.9662, 0.9616]], "relaxed_in": "r²SCAN+rVV10", "starting_structure": "a measured one from the Crystallography Open Database"}, "values": {"electron_mass_mₑ": 34, "electron_masses_by_direction_mₑ": {"at 3° from [110]": 12, "at 6° from [1−10]": "over 50", "normal to the ab plane": "over 50"}, "electron_density_of_states_mass_mₑ": 10, "effective_density_of_conduction_states_at_300_K_per_cm3": 8.1e+20, "conduction_bottom_at": "zone-boundary point k = (0.5, 0, 0)", "distance_to_the_next_conduction_band_of_its_spin_eV": 2.06, "distance_to_the_conduction_bottom_of_the_other_spin_eV": 1.88, "hole_mass_mₑ": 19, "hole_masses_by_direction_mₑ": {"at 15° from the normal to the ac plane": 11, "at 15° from a": 15, "normal to the ab plane": "over 50"}, "hole_density_of_states_mass_mₑ": 12, "effective_density_of_valence_states_at_300_K_per_cm3": 1e+21, "valence_top_at": "zone-boundary point k = (0.5, −0.5, 0)", "distance_to_the_next_valence_band_of_its_spin_eV": 0.01, "distance_to_the_valence_top_of_the_other_spin_eV": 0.01}, "ground_state": {"method": "r²SCAN+rVV10", "program": "dft", "energy_above_hull_meV_per_atom": 139, "magnetic_order": "ferromagnetic", "kind_of_order_is_decided_in_this_method": false}, "notes_on_the_results": {"notes": ["Electrons, whose edge lies at the zone-boundary point k = (0.5, 0, 0): 12.2 mₑ at 3° from [110], 160 at 6° from [1−10] and 1600 normal to the ab plane, with a harmonic mean of 33.8. Their density-of-states mass, that of one band with both spins which would hold as many carriers as all their valleys do, is 10.1 mₑ. At the edge's own wavevector, the next band of its spin lies 2.11 eV higher. Among the states within 0.1 eV of the edge, that vertical distance falls to about 2.06 eV. The other spin's edge lies about 1.88 eV higher.", "Holes, whose edge lies at the zone-boundary point k = (0.5, −0.5, 0): 11.2 mₑ at 15° from the normal to the ac plane, 14.6 at 15° from a and 2100 normal to the ab plane, with a harmonic mean of 19.0. Their density-of-states mass, that of one band with both spins which would hold as many carriers as all their valleys do, is 11.7 mₑ. At the edge's own wavevector, the next band of its spin lies 0.12 eV lower. Among the states within 0.1 eV of the edge, that vertical distance falls to about 0.01 eV. The other spin's edge lies about 0.01 eV lower.", "HSE06 puts the valence top at zone-boundary point k = (0, 0, 0.5), so the holes' masses may differ from these.", "The gap of these bands, 0.67 eV, is well under HSE06's, 1.67, so their edges may be other states than the real ones, or have other shapes.", "The remaining notes are on the crystal's structure and ground state.", "The magnetic order is undecided, since the lowest states are too close to rank with confidence.", "Where a spin is spread over several atoms, as here, the gap in r²SCAN+rVV10 was typically about half of HSE06's in our tests."], "on_the_method": {"known_error": "We have no test on magnets or on crystals of molecules or on bands as narrow as its electrons' and holes', whose masses depend strongly on the functional, and whose real carriers often hop as small polarons."}}, "run_times": {"this_property": ["r²SCAN+rVV10 single point with band energies, 5 runs (47 atoms, 96 k-points, spin-polarised): from 57 s (bands at 1 k-point) to 3.7 min (bands at 320 k-points) on 16 vCPUs (Intel Xeon), summing to 10 min.", "BoltzTraP2, band interpolation and Boltzmann transport (47 atoms, 6 bands, 278 irreducible k-points): 3 s on 4 vCPUs (AMD EPYC).", "Together these used 2.8 vCPU-hours."]}}